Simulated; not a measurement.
{"formula": "Sc2Zr8O19", "space_group": "P-4m2", "property": "phonon spectrum", "method": {"name": "harmonic phonons by finite displacements in r²SCAN", "program": "Our DFT code for the forces and phonopy 4.13 for the interpolation, with our own scripts for the force constants and sums", "known_error": "In our tests of r²SCAN, 11 of 136 crystals with a measured structure had an imaginary mode, and in 7 crystals whose lowest mode was at 20i to 73i cm⁻¹, VASP's lay within 9 cm⁻¹ of it."}, "notes": ["The force constants are from frozen waves at 6 distinct wavevectors, on a superlattice that is at least 7 Å across.", "The LO–TO splitting is from Born charges and ε∞ found by perturbation theory in our DFT code with r²SCAN.", "The optical frequencies at Γ are without the shift of the longitudinal modes.", "The zone's boundary is listed only where a wave doubles the cell.", "The dispersion's lines are in the reciprocal axes of the conventional cell, and run from Γ up to the wave that doubles the primitive cell. A point with * is interpolated, which is least sure for the lowest branches, and can make a real mode imaginary. At ζ = 0 the longitudinal modes have their shift for that direction. On a superlattice under 10 Å across, a low mode with * can be off by half or more, as one was in our test of HfVGe.", "A negative frequency is an imaginary one.", "The remaining notes are on the crystal's structure and ground state.", "The gap in r²SCAN is typically 20 to 30% too narrow, by our tests."], "caution": "Some of these results are doubtful; see the notes after them.", "values": {"has_imaginary_modes": true, "most_imaginary_frequency_cm-1": -184, "most_imaginary_at": "A", "highest_frequency_cm-1": 769, "optical_frequencies_at_gamma_cm-1": [34, 34, 36, 36, 43, 57, 57, 84, 84, 92, 92, 94, 105, 105, 123, 123, 126, 126, 132, 135, 135, 135, 135, 143, 143, 171, 181, 181, 186, 186, 208, 247, 247, 248, 273, 278, 278, 282, 302, 308, 311, 333, 333, 340, 342, 380, 380, 409, 409, 422, 434, 453, 453, 454, 454, 487, 487, 506, 512, 512, 520, 522, 522, 565, 565, 567, 567, 600, 608, 608, 629, 629, 641, 641, 642, 646, 655, 659, 663, 670, 680, 680, 680, 701], "highest_longitudinal_frequency_at_gamma_cm-1": 738, "frequencies_at_zone_boundary_cm-1": {"M": [-184, -184, -56, -56, 100, 100, 110, 110, 117, 117, 125, 125, 132, 132, 135, 137, 137, 142, 151, 151, 167, 174, 182, 187, 197, 212, 221, 230, 235, 238, 251, 252, 253, 253, 264, 276, 276, 277, 277, 286, 287, 287, 289, 294, 324, 330, 330, 332, 337, 337, 349, 373, 390, 404, 427, 430, 450, 457, 467, 467, 492, 493, 510, 511, 516, 523, 553, 566, 566, 574, 581, 581, 591, 591, 597, 597, 610, 674, 674, 689, 689, 698, 698, 709, 709, 750, 750], "A": [-184, -184, -56, -56, 100, 100, 111, 111, 117, 117, 125, 125, 132, 132, 136, 137, 137, 142, 151, 151, 163, 172, 189, 189, 202, 202, 215, 234, 236, 243, 252, 253, 253, 253, 256, 275, 275, 278, 278, 287, 287, 288, 289, 296, 322, 330, 330, 334, 337, 337, 349, 374, 390, 404, 427, 431, 448, 448, 469, 485, 487, 494, 498, 509, 516, 533, 549, 566, 566, 575, 581, 581, 590, 590, 597, 597, 610, 674, 674, 689, 689, 698, 698, 709, 709, 750, 750], "Z": [16, 16, 20, 20, 35, 46, 46, 54, 54, 58, 60, 86, 86, 91, 91, 105, 105, 123, 123, 126, 126, 135, 135, 135, 135, 143, 143, 154, 160, 181, 181, 186, 186, 213, 244, 247, 247, 275, 278, 278, 279, 297, 310, 333, 333, 340, 370, 380, 380, 384, 409, 409, 453, 453, 454, 454, 467, 482, 487, 487, 512, 512, 522, 522, 533, 555, 567, 567, 571, 595, 608, 608, 629, 629, 641, 641, 642, 642, 655, 655, 662, 663, 670, 680, 680, 680, 701], "X": [99, 112, 114, 115, 116, 116, 117, 120, 120, 122, 128, 134, 139, 149, 155, 159, 164, 171, 182, 210, 223, 227, 228, 234, 237, 240, 253, 255, 257, 265, 280, 287, 288, 297, 310, 314, 325, 326, 334, 339, 345, 347, 355, 358, 360, 362, 370, 372, 391, 401, 407, 427, 429, 436, 441, 451, 464, 471, 479, 483, 490, 501, 509, 524, 524, 525, 530, 535, 540, 547, 547, 548, 561, 563, 563, 573, 588, 626, 632, 639, 653, 657, 672, 672, 684, 698, 768], "R": [99, 112, 114, 115, 116, 116, 117, 119, 120, 122, 128, 133, 142, 150, 155, 160, 163, 171, 182, 209, 222, 223, 226, 237, 238, 242, 252, 255, 257, 265, 279, 283, 289, 301, 309, 322, 325, 326, 330, 339, 341, 345, 355, 360, 361, 364, 370, 372, 387, 406, 407, 425, 428, 436, 444, 452, 459, 471, 479, 482, 496, 501, 509, 519, 524, 525, 530, 535, 540, 547, 548, 552, 560, 561, 563, 574, 588, 626, 632, 639, 653, 657, 672, 672, 684, 698, 768]}, "dispersion_cm-1": {"(ζ, 0, 0)": {"ζ = 0": [0, 0, 0, 34, 35, 36, 37, 43, 57, 58, 84, 85, 92, 93, 94, 105, 108, 123, 125, 126, 133, 133, 135, 135, 135, 140, 143, 162, 171, 181, 185, 186, 208, 208, 247, 248, 273, 278, 278, 282, 301, 302, 308, 311, 333, 340, 342, 348, 380, 394, 409, 422, 434, 441, 453, 454, 454, 481, 487, 490, 506, 512, 520, 522, 522, 565, 565, 567, 567, 600, 607, 608, 629, 629, 640, 641, 642, 646, 655, 659, 663, 667, 670, 680, 680, 700, 738], "ζ = 1/8*": [-23, 57, 63, 66, 66, 73, 73, 88, 94, 98, 99, 100, 102, 113, 119, 129, 132, 136, 138, 139, 143, 150, 156, 159, 161, 164, 172, 190, 190, 203, 208, 215, 227, 244, 250, 265, 273, 276, 277, 296, 303, 311, 313, 324, 340, 345, 348, 366, 390, 391, 415, 422, 432, 443, 449, 450, 450, 451, 475, 483, 504, 513, 516, 517, 520, 559, 561, 562, 564, 593, 602, 602, 607, 618, 619, 624, 635, 651, 659, 663, 667, 672, 676, 678, 686, 693, 751], "ζ = 1/4*": [43, 73, 85, 91, 95, 96, 101, 104, 108, 125, 127, 130, 131, 133, 140, 153, 164, 170, 178, 181, 184, 186, 195, 203, 214, 214, 216, 220, 224, 235, 238, 259, 260, 263, 271, 271, 274, 287, 294, 301, 314, 319, 339, 350, 359, 364, 384, 384, 400, 406, 407, 413, 423, 438, 444, 447, 448, 467, 472, 483, 498, 501, 501, 519, 532, 544, 546, 549, 551, 557, 567, 584, 584, 594, 596, 607, 618, 634, 643, 658, 664, 666, 671, 680, 689, 693, 765], "ζ = 1/2": [99, 112, 114, 115, 116, 116, 117, 120, 120, 122, 128, 134, 139, 149, 155, 159, 164, 171, 182, 210, 223, 227, 228, 234, 237, 240, 253, 255, 257, 265, 280, 287, 288, 297, 310, 314, 325, 326, 334, 339, 345, 347, 355, 358, 360, 362, 370, 372, 391, 401, 407, 427, 429, 436, 441, 451, 464, 471, 479, 483, 490, 501, 509, 524, 524, 525, 530, 535, 540, 547, 547, 548, 561, 563, 563, 573, 588, 626, 632, 639, 653, 657, 672, 672, 684, 698, 768]}, "(ζ, ζ, 0)": {"ζ = 0": [0, 0, 0, 34, 35, 36, 37, 43, 57, 58, 84, 85, 92, 93, 94, 105, 108, 123, 125, 126, 133, 133, 135, 135, 135, 140, 143, 162, 171, 181, 185, 186, 208, 208, 247, 248, 273, 278, 278, 282, 301, 302, 308, 311, 333, 340, 342, 348, 380, 394, 409, 422, 434, 441, 453, 454, 454, 481, 487, 490, 506, 512, 520, 522, 522, 565, 565, 567, 567, 600, 607, 608, 629, 629, 640, 641, 642, 646, 655, 659, 663, 667, 670, 680, 680, 700, 738], "ζ = 1/4*": [66, 79, 89, 94, 101, 107, 111, 112, 114, 118, 121, 126, 132, 149, 155, 170, 180, 188, 191, 215, 215, 220, 221, 226, 226, 228, 235, 236, 237, 242, 247, 257, 263, 271, 277, 277, 280, 286, 287, 290, 295, 330, 344, 350, 356, 365, 373, 375, 381, 387, 394, 397, 404, 408, 423, 435, 446, 448, 455, 460, 474, 477, 484, 488, 492, 524, 545, 555, 587, 591, 594, 597, 601, 606, 608, 609, 621, 627, 634, 655, 657, 668, 670, 687, 689, 716, 741], "ζ = 1/2": [-184, -184, -56, -56, 100, 100, 110, 110, 117, 117, 125, 125, 132, 132, 135, 137, 137, 142, 151, 151, 167, 174, 182, 187, 197, 212, 221, 230, 235, 238, 251, 252, 253, 253, 264, 276, 276, 277, 277, 286, 287, 287, 289, 294, 324, 330, 330, 332, 337, 337, 349, 373, 390, 404, 427, 430, 450, 457, 467, 467, 492, 493, 510, 511, 516, 523, 553, 566, 566, 574, 581, 581, 591, 591, 597, 597, 610, 674, 674, 689, 689, 698, 698, 709, 709, 750, 750]}, "(0, 0, ζ)": {"ζ = 0": [0, 0, 0, 34, 34, 36, 36, 43, 57, 57, 84, 84, 92, 92, 94, 105, 105, 123, 123, 126, 126, 133, 135, 135, 135, 135, 143, 143, 171, 181, 181, 186, 186, 209, 247, 247, 248, 273, 278, 278, 282, 308, 310, 333, 333, 339, 340, 380, 380, 409, 409, 422, 434, 453, 453, 454, 454, 487, 487, 506, 512, 512, 519, 522, 522, 565, 565, 567, 567, 595, 608, 608, 629, 629, 641, 641, 642, 642, 655, 655, 662, 663, 670, 680, 680, 680, 701], "ζ = 1/4*": [9, 9, 24, 27, 27, 42, 42, 45, 56, 56, 82, 85, 85, 92, 92, 105, 105, 123, 123, 126, 126, 135, 135, 135, 135, 142, 143, 143, 168, 181, 181, 186, 186, 211, 246, 247, 247, 274, 278, 278, 281, 301, 310, 333, 333, 339, 352, 380, 380, 403, 409, 409, 452, 453, 453, 454, 454, 487, 487, 495, 512, 512, 522, 522, 528, 559, 567, 567, 570, 595, 608, 608, 629, 629, 641, 641, 642, 642, 655, 655, 662, 663, 670, 680, 680, 680, 700], "ζ = 1/2": [16, 16, 20, 20, 35, 46, 46, 54, 54, 58, 60, 86, 86, 91, 91, 105, 105, 123, 123, 126, 126, 135, 135, 135, 135, 143, 143, 154, 160, 181, 181, 186, 186, 213, 244, 247, 247, 275, 278, 278, 279, 297, 310, 333, 333, 340, 370, 380, 380, 384, 409, 409, 453, 453, 454, 454, 467, 482, 487, 487, 512, 512, 522, 522, 533, 555, 567, 567, 571, 595, 608, 608, 629, 629, 641, 641, 642, 642, 655, 655, 662, 663, 670, 680, 680, 680, 701]}}, "density_of_states": {"bin_width_cm-1": 40, "percent_of_modes": [0, 2, 7, 9, 6, 7, 9, 7, 5, 6, 5, 6, 6, 4, 6, 5, 5, 3, 1, 0], "percent_imaginary": 0.3}, "mean_frequency_cm-1": null, "zero_point_energy_meV_per_atom": null, "vibrational_entropy_J_per_K_mol_atoms": null, "isochoric_heat_capacity_J_per_K_mol_atoms": null}, "structure": {"cell": {"a": 3.597, "c": 25.477}, "sites": [["Sc", "2g", 0, 0.5, 0.4479], ["Zr", "2g", 0, 0.5, 0.05], ["Zr", "2g", 0, 0.5, 0.2519], ["Zr", "2g", 0, 0.5, 0.6458], ["Zr", "2g", 0, 0.5, 0.8495], ["O", "1a", 0, 0, 0], ["O", "1b", 0.5, 0.5, 0], ["O", "1c", 0.5, 0.5, 0.5], ["O", "2e", 0, 0, 0.1048], ["O", "2e", 0, 0, 0.2091], ["O", "2e", 0, 0, 0.313], ["O", "2e", 0, 0, 0.4172], ["O", "2f", 0.5, 0.5, 0.0962], ["O", "2f", 0.5, 0.5, 0.1939], ["O", "2f", 0.5, 0.5, 0.2934], ["O", "2f", 0.5, 0.5, 0.3942]], "relaxed_in": "r²SCAN", "starting_structure": "a calculated one from the Alexandria database"}, "ground_state": {"method": "r²SCAN", "program": "our DFT code", "energy_above_hull_meV_per_atom": 77, "magnetic_order": "none"}, "notes_on_the_results": {"notes": ["There are imaginary modes at 2 of the 6 wavevectors that were calculated. The lowest calculated mode is 184i cm⁻¹ at A. It has 99% of its kinetic energy on O, and moves the atoms mostly perpendicular to c. O moves furthest. So the crystal would distort at 0 K, unless zero-point motion prevents it. Heat can make such a structure stable, which harmonic phonons can't show.", "The sums over the modes don't count as values, since they need every mode to be real. With every imaginary mode, which is 0.3% of all, taken as a real one of the same size, the sums over the zone give a mean frequency of 363 cm⁻¹, a zero-point energy of 67.5 meV per atom, and at 298 K an entropy of 18.8 and a heat capacity of 18.9 J/(K·mol of atoms)."]}, "run_times": {"this_property": ["Our DFT code, r²SCAN single point (29 atoms, 128 k-points): 82 s on 4 vCPUs (AMD EPYC).", "Our DFT code, r²SCAN single point, 129 runs: from 30 s (29 atoms, 128 k-points) to 2.2 min (58 atoms, 64 k-points) on 16 vCPUs (AMD EPYC), summing to 2.6 h.", "Our DFT code, r²SCAN DFPT permittivity and Born charges with their ground state (29 atoms, 49 k-points, further k-points of its own for the field's response): 32 s on 16 vCPUs (AMD EPYC).", "phonopy, phonon spectrum and thermal properties from given force constants (29 atoms): 10 s on 4 vCPUs (Intel Xeon).", "phonopy, phonon density of states from given force constants (29 atoms): 2 s on 4 vCPUs (Intel Xeon).", "phonopy, phonon dispersion from given force constants (29 atoms): 2 s on 4 vCPUs (Intel Xeon).", "Together these used 42 vCPU-hours."]}}